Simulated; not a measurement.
{"formula": "InB3O6", "space_group": "C2", "property": "large polarons", "method": {"name": "r²SCAN, by Fröhlich's model and Feynman's solution of it, from the band masses, the Born charges and the vibrations at Γ", "program": "dft", "known_error": "In our tests on six simple semiconductors and halides, the electrons' coupling lay within 20% of the value that follows from measurements in five (listed by Devreese, arXiv:cond-mat/0004497) and was half of it in CuCl (whose measured phonon we took from memory), and holes, edges of d or f bands and compounds of Pb, Bi or Po weren't tested."}, "notes": ["Spin–orbit coupling is left out. Where an edge is made of the levels of In, other than s levels, it can change that carrier's mass severalfold, and the other values change with the mass.", "Masses are in electron masses, at the polar phonons' energy from each band edge, and α is the Fröhlich coupling. The model leaves out short-range forces, which can trap a carrier whatever its α.", "Here k is in the reciprocal vectors of the cell that is given.", "The remaining notes are on the crystal's structure and ground state.", "The gap in r²SCAN is typically 20 to 30% too narrow, by our tests."], "caution": "Some of these results are doubtful; see the notes after them.", "structure": {"cell": {"a": 6.169, "b": 5.973, "c": 6.522, "beta": 93.1}, "sites": [["In", "2a", 0, 0, 0], ["B", "2b", 0, 0.9042, 0.5], ["B", "4c", 0.2184, 0.2054, 0.7054], ["O", "4c", 0.0514, 0.0472, 0.6829], ["O", "4c", 0.1851, 0.7701, 0.4622], ["O", "4c", 0.2475, 0.7648, 0.0918]], "relaxed_in": "r²SCAN", "starting_structure": "a calculated one, made by putting other elements into a structure from the Materials Project or the Crystallography Open Database and relaxing it with the learned potential PET-OMat"}, "values": {"electron_frohlich_coupling": 2.24, "electron_polaron_binding_meV": 171, "electron_polaron_mass_m_e": 0.95, "hole_frohlich_coupling": 5.01, "hole_polaron_binding_meV": 396, "hole_polaron_mass_m_e": 12, "mean_longitudinal_polar_phonon_meV": 74}, "ground_state": {"method": "r²SCAN", "program": "dft", "energy_above_hull_meV_per_atom": 43, "magnetic_order": "none"}, "notes_on_the_results": {"notes": ["ε∞ is 2.66 and ε₀ is 5.44, and 1/ε∞ − 1/ε₀, as a mean over directions, is 0.193. The longitudinal polar modes that screen most lie between 23 and 189 meV. One mean stands for them only roughly.", "Electrons, at Γ: the conductivity mass is 0.61, and α uses ⟨√m⟩² = 0.62. Summed over the polar modes, α is 2.24, and with a mean phonon of 74 meV the length √(ħ/2mω) is 9.1 Å. The polaron is bound by 171 meV, and its mass is 0.95.", "Holes, at the zone-boundary point k = (1, 0, 0): the conductivity mass is 2.8, and α uses ⟨√m⟩² = 3.0. Summed over the polar modes, α is 5.01, and with a mean phonon of 73 meV the length √(ħ/2mω) is 4.2 Å. The polaron is bound by 396 meV, and its mass is 12. So heavy a carrier, with so short a length, may really be a small polaron, which this model doesn't describe."]}, "run_times": {"this_property": ["r²SCAN DFPT Γ-point phonons, permittivity and Born charges with their ground state (10 atoms, 72 k-points, further k-points of its own for the field's response): 30 s on 4 vCPUs (Intel Xeon 6975P-C).", "r²SCAN single point with band energies, 2 runs (10 atoms, 72 k-points, bands at 105 k-points): 24 to 25 s each on 4 vCPUs (Intel Xeon).", "Together these used 5.3 vCPU-minutes."]}}